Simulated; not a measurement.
{"formula": "BeO", "space_group": "P4_2/mnm", "property": "Seebeck coefficient against doping and temperature", "of": {"carriers": "holes"}, "method": {"name": "Boltzmann equation at a constant relaxation time, on HSE06's bands with spin–orbit coupling, as our own script fitted them to its levels and r²SCAN's", "program": "The DFT code and BoltzTraP2 26.3.1"}, "notes": ["BoltzTraP2 interpolated the bands from 157 k-points that symmetry leaves distinct, and misses further points near the edges by about 2 meV.", "Each mass is that of one parabolic band with as many holes and the same conductivity or Seebeck coefficient.", "The values without an axis are for grains of all orientations side by side.", "While one sign of carrier conducts, the coefficient depends on how the relaxation time changes with energy, and not on its length. The second set of values has scattering in proportion to the density of states, which in doped crystals missed measurements by more, nearly always falling short, and sometimes had the wrong sign.", "Doping only moves the Fermi level in the static crystal's bands, which is crude at 10²¹ per cm³. Phonon drag and polarons are left out, and whether the crystal can be so doped or so heated isn't calculated.", "The remaining notes are on the crystal's structure and ground state.", "A real form can lie above another if it is made at high pressure or temperature. DFT can also misrank two forms, as r²SCAN puts rutile above anatase, and hcp Co above bcc.", "The gap in r²SCAN is typically 20 to 30% too narrow, by our tests."], "caution": "Some of these results are doubtful; see the notes after them.", "structure": {"cell": {"a": 4.604, "c": 2.683}, "sites": [["Be", "4f", 0.1733, 0.1733, 0], ["O", "4g", 0.1889, 0.8111, 0]], "relaxed_in": "r²SCAN", "starting_structure": "a calculated one from the Materials Project"}, "values": {"net_doping_per_cm3": [1e+18, 1e+19, 1e+20, 1e+21], "seebeck_coefficient_microvolt_per_K": {"300 K": [638, 440, 250, 101], "600 K": [740, 542, 346, 163], "900 K": [794, 596, 398, 208]}, "seebeck_coefficient_with_scattering_by_density_of_states_microvolt_per_K": {"300 K": [588, 391, 205, 67], "600 K": [686, 488, 293, 118], "900 K": [737, 539, 342, 155]}, "seebeck_coefficient_by_axis_microvolt_per_K": {"a": {"300 K": [636, 439, 249, 102], "600 K": [739, 541, 345, 162], "900 K": [791, 593, 396, 204]}, "c": {"300 K": [646, 448, 254, 94], "600 K": [741, 543, 347, 167], "900 K": [804, 606, 409, 222]}}, "conductivity_over_relaxation_time_1e18_per_ohm_m_s": {"300 K": [0.017, 0.17, 1.7, 17], "600 K": [0.017, 0.17, 1.7, 17], "900 K": [0.017, 0.17, 1.7, 17]}, "conductivity_over_relaxation_time_by_axis_1e18_per_ohm_m_s": {"a": {"300 K": [0.021, 0.21, 2.0, 21], "600 K": [0.021, 0.21, 2.1, 21], "900 K": [0.02, 0.2, 2.0, 20]}, "c": {"300 K": [0.0099, 0.099, 0.99, 9.9], "600 K": [0.0099, 0.099, 0.99, 10], "900 K": [0.01, 0.1, 1.0, 10]}}, "fermi_level_below_the_valence_band_top_eV": {"300 K": [-0.13, -0.07, 0.0, 0.11], "600 K": [-0.31, -0.19, -0.07, 0.08], "900 K": [-0.52, -0.34, -0.16, 0.05]}, "conductivity_mass_in_electron_masses": {"300 K": [1.6, 1.6, 1.7, 1.6], "600 K": [1.6, 1.6, 1.6, 1.6], "900 K": [1.7, 1.7, 1.7, 1.7]}, "seebeck_mass_in_electron_masses": {"300 K": [3.1, 3.1, 3.1, 3.6], "600 K": [3.4, 3.4, 3.4, 3.4], "900 K": [3.4, 3.4, 3.4, 3.4]}, "highest_power_factor_over_relaxation_time_1e10_W_per_m_K2_s": {"300 K": 18, "600 K": 46, "900 K": 73}, "doping_at_that_power_factor_per_cm3": {"300 K": 1e+21, "600 K": 1e+21, "900 K": 1e+21}, "seebeck_coefficient_at_that_power_factor_microvolt_per_K": {"300 K": 101, "600 K": 163, "900 K": 208}, "gap_of_these_bands_eV": 9.14}, "ground_state": {"method": "r²SCAN", "program": "dft", "energy_above_hull_meV_per_atom": 15, "magnetic_order": "none"}, "notes_on_the_results": {"notes": ["The bands are r²SCAN's, corrected by a fit to HSE06's own levels at 69 k-points. Near the edges the fit misses a point that is left out of it by about 3 meV, on average.", "The bands have a gap of 9.14 eV, against a gap of 8.09 eV in r²SCAN with spin–orbit coupling.", "Within 0.3 eV of their top, the valence bands have maxima at a point near k = (0.07, 0.07, 0) (4 valleys), at Γ (one valley, 0.07 eV lower) and at Γ (one valley, 0.09 eV lower). Here k is in the reciprocal axes of the conventional cell. Valleys with a barrier of under 15 meV between them count as one.", "The highest power factor is sought among the dopings of 10¹⁷ to 10²¹ per cm³ that give the coefficient the carriers' own sign, and leave the Fermi level within 0.5 eV of the gap. At 300, 600 and 900 K it is still rising at one of those limits.", "The remaining notes are on the crystal's structure and ground state.", "The crystal lies 15 meV per atom above another structure of this formula, a measured one (COD 9008861) in space group P6_3mc."], "on_the_method": {"known_error": "In our only tests with gaps over 1 eV in r²SCAN, on three oxides and TiCoSb, whose gaps reach 2.2 eV, it fell short of all 14 measured coefficients, typically by a third."}}, "run_times": {"this_property": ["r²SCAN+SOC single point with band energies (8 atoms, 160 k-points, bands at 80 k-points): 7 s on 16 vCPUs (AMD EPYC).", "r²SCAN+SOC single point with band energies, 4 runs (8 atoms, 160 k-points): from 5 s (bands at 4 k-points) to 11 s (bands at 56 k-points) on 4 vCPUs (AMD EPYC), summing to 32 s.", "Gaussian-process model of a hybrid's correction to the bands, 3 runs: 1 to 2 s each on 4 vCPUs (AMD EPYC), summing to 4 s.", "HSE06+SOC single point with band energies, 2 runs (8 atoms, 108 k-points, light settings): 20 s (bands at 28 k-points) and 38 s (bands at 20 k-points) on 16 vCPUs.", "BoltzTraP2, band interpolation and Boltzmann transport (8 atoms, 6 bands, 157 irreducible k-points): 6 s on 4 vCPUs (AMD EPYC).", "BoltzTraP2, band interpolation and search for valleys (8 atoms, 6 bands, 157 irreducible k-points): 3 s on 4 vCPUs (AMD EPYC).", "Together these used 20 vCPU-minutes."]}}